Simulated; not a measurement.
{"formula": "Ag2MgSnS4", "space_group": "I-4", "property": "Seebeck coefficient against doping and temperature", "of": {"carriers": "electrons"}, "method": {"name": "Boltzmann equation at a constant relaxation time, on r²SCAN's bands with spin–orbit coupling", "program": "The DFT code and BoltzTraP2 26.3.1"}, "notes": ["BoltzTraP2 interpolated the bands from 133 k-points that symmetry leaves distinct, and misses further points near the edges by about 1 meV.", "Each mass is that of one parabolic band with as many electrons and the same conductivity or Seebeck coefficient.", "The values without an axis are for grains of all orientations side by side.", "While one sign of carrier conducts, the coefficient depends on how the relaxation time changes with energy, and not on its length. The second set of values has scattering in proportion to the density of states, which in doped crystals missed measurements by more, nearly always falling short, and sometimes had the wrong sign.", "The highest power factor is sought among the dopings of 10¹⁷ to 10²¹ per cm³ that give the coefficient the carriers' own sign, and leave the Fermi level within 0.5 eV of the gap.", "Doping only moves the Fermi level in the static crystal's bands, which is crude at 10²¹ per cm³. Phonon drag and polarons are left out, and whether the crystal can be so doped or so heated isn't calculated.", "The remaining notes are on the crystal's structure and ground state.", "r²SCAN puts Cu's and Ag's filled d levels too high, so such a compound's gap is typically 0.6 to 1.1 eV too narrow, and can close."], "caution": "Some of these results are doubtful; see the notes after them.", "structure": {"cell": {"a": 5.84, "c": 11.214}, "sites": [["Ag", "2a", 0, 0, 0], ["Ag", "2c", 0, 0.5, 0.25], ["Mg", "2b", 0, 0, 0.5], ["Sn", "2d", 0, 0.5, 0.75], ["S", "8g", 0.2306, 0.254, 0.6254]], "relaxed_in": "r²SCAN", "starting_structure": "a calculated one from the Alexandria database"}, "values": {"net_doping_per_cm3": [1e+18, 1e+19, 1e+20, 1e+21], "seebeck_coefficient_microvolt_per_K": {"300 K": [-295, -123, -34, null], "600 K": [-388, -200, -68, null], "900 K": [-446, -254, -101, null]}, "seebeck_coefficient_with_scattering_by_density_of_states_microvolt_per_K": {"300 K": [-242, -81, -9, null], "600 K": [-329, -145, -23, null], "900 K": [-381, -190, -40, null]}, "seebeck_coefficient_by_axis_microvolt_per_K": {"a": {"300 K": [-295, -123, -34, null], "600 K": [-388, -200, -68, null], "900 K": [-446, -254, -102, null]}, "c": {"300 K": [-294, -122, -34, null], "600 K": [-387, -200, -68, null], "900 K": [-445, -253, -100, null]}}, "conductivity_over_relaxation_time_1e18_per_ohm_m_s": {"300 K": [0.12, 1.2, 8.8, null], "600 K": [0.11, 1.1, 8.5, null], "900 K": [0.1, 1.0, 8.0, null]}, "conductivity_over_relaxation_time_by_axis_1e18_per_ohm_m_s": {"a": {"300 K": [0.12, 1.2, 8.6, null], "600 K": [0.11, 1.1, 8.4, null], "900 K": [0.1, 0.98, 7.9, null]}, "c": {"300 K": [0.13, 1.2, 9.0, null], "600 K": [0.12, 1.1, 8.7, null], "900 K": [0.11, 1.0, 8.2, null]}}, "undoped_seebeck_coefficient_microvolt_per_K": {"900 K": -563}, "undoped_seebeck_coefficient_with_scattering_by_density_of_states_microvolt_per_K": {"900 K": -682}, "undoped_seebeck_coefficient_by_axis_microvolt_per_K": {"a": {"900 K": -569}, "c": {"900 K": -552}}, "undoped_conductivity_over_relaxation_time_1e18_per_ohm_m_s": {"900 K": 0.0033}, "undoped_conductivity_over_relaxation_time_by_axis_1e18_per_ohm_m_s": {"a": {"900 K": 0.0032}, "c": {"900 K": 0.0034}}, "undoped_carriers_of_each_sign_per_cm3": {"900 K": 2.9e+16}, "fermi_level_above_the_conduction_band_bottom_eV": {"300 K": [-0.02, 0.07, 0.3, null], "600 K": [-0.1, 0.04, 0.29, null], "900 K": [-0.21, -0.02, 0.27, null]}, "conductivity_mass_in_electron_masses": {"300 K": [0.23, 0.24, 0.32, null], "600 K": [0.25, 0.26, 0.33, null], "900 K": [0.27, 0.28, 0.35, null]}, "seebeck_mass_in_electron_masses": {"300 K": [0.21, 0.22, 0.25, null], "600 K": [0.22, 0.22, 0.25, null], "900 K": [0.23, 0.23, 0.26, null]}, "highest_power_factor_over_relaxation_time_1e10_W_per_m_K2_s": {"300 K": 1.8, "600 K": 4.8, "900 K": 8.6}, "doping_at_that_power_factor_per_cm3": {"300 K": 9e+18, "600 K": 3e+19, "900 K": 5e+19}, "seebeck_coefficient_at_that_power_factor_microvolt_per_K": {"300 K": -132, "600 K": -136, "900 K": -138}, "gap_of_these_bands_eV": 1.25}, "ground_state": {"method": "r²SCAN", "program": "dft", "energy_above_hull_meV_per_atom": 5, "magnetic_order": "none"}, "notes_on_the_results": {"notes": ["The bands have a gap of 1.25 eV, against a gap of 1.26 eV without spin–orbit coupling.", "Within 0.3 eV of their bottom, the conduction bands have minima at Γ (one valley).", "The undoped values hang on the gap, and the coefficient above all on the assumption that electrons and holes have the same relaxation time. At 900 K they hold only for a perfect crystal, since a real one's defects can outnumber so few carriers. At 300 and 600 K the gap is too wide for the sums to give them.", "A null Seebeck coefficient at one doping is where the Fermi level would lie over 0.5 eV beyond the gap, which wasn't calculated."], "on_the_method": {"known_error": "In our only tests with gaps over 1 eV in r²SCAN, on three oxides and TiCoSb, whose gaps reach 2.2 eV, it fell short of all 14 measured coefficients, typically by a third."}}, "run_times": {"this_property": ["r²SCAN+SOC single point with band energies, 3 runs (8 atoms, 4×4×4 k-mesh): from 16 s (bands at 34 k-points) to 22 s (bands at 90 k-points) on 16 vCPUs (AMD EPYC), summing to 54 s.", "BoltzTraP2, band interpolation and Boltzmann transport (8 atoms, 14 bands, 133 irreducible k-points): 7 s on 4 vCPUs (AMD EPYC).", "BoltzTraP2, band interpolation and search for valleys (8 atoms, 14 bands, 133 irreducible k-points): 3 s on 4 vCPUs (AMD EPYC).", "Together these used 15 vCPU-minutes."]}}